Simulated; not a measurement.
{"formula": "RbHg2MnBr8", "space_group": "P-1", "property": "magnetic ground state among collinear orders", "method": {"name": "r²SCAN+U+rVV10 (U = 1.7 eV on Mn)", "program": "dft", "known_error": "On oxides and halides with a U in our tests, it told rightly whether a magnet has a net moment or is an antiferromagnet in 158 of 184, missed measured ordered moments by 0.3 μB on average, and gave an order to 10 of 11 that really have none. Its competing phases and elements may have used any of our builds. Put on one zero, their energies agreed within 0.13 meV per atom in nine of ten, but about one magnetic run in fifty ended in another state."}, "notes": ["The moments are spins alone, and a site's is that within a sphere whose radius is about 0.4 of its atom's shortest bond.", "A label such as Br2 counts that element's sites, in the structure's order.", "The values with spin–orbit coupling rest on a further run, with no atom moved and the spins started along c. All the others leave it out.", "In our tests on five chlorides and bromides, the gap in r²SCAN with a U was up to 1.5 eV too narrow."], "caution": "Some of these results are doubtful; see the notes after them.", "structure": {"cell": {"a": 6.784, "b": 6.577, "c": 9.263, "alpha": 114.64, "beta": 90.29, "gamma": 101.87}, "sites": [["Rb", "1a", 0, 0, 0], ["Hg", "2i", 0.4508, 0.7101, 0.2183], ["Mn", "1b", 0, 0, 0.5], ["Br", "2i", 0.0595, 0.6479, 0.2193], ["Br", "2i", 0.2715, 0.9156, 0.6457], ["Br", "2i", 0.2463, 0.2759, 0.4463], ["Br", "2i", 0.5163, 0.2934, 0.0965]], "relaxed_in": "r²SCAN+U+rVV10 (U = 1.7 eV on Mn)", "starting_structure": "a calculated one from the Alexandria database"}, "values": {"magnetic_order": "ferromagnetic", "kind_of_order_is_decided_in_this_method": false, "net_moment_μB_per_formula_unit": 4.0, "magnetisation_T": 0.13, "site_moments_μB": {"Mn": 3.96, "Br2": -0.04, "Br3": -0.07}, "with_spin_orbit": {"sizes_of_spin_moments_μB": {"Mn": 3.96}, "net_spin_moment_μB_per_formula_unit": 4.01}, "without_it_on_the_same_k_points": {"sizes_of_spin_moments_μB": {"Mn": 3.96}, "net_spin_moment_μB_per_formula_unit": 4.0}, "list_of_orders": [{"order": "parallel spins", "energy_meV_per_magnetic_atom": 0}, {"order": "spins opposed in none of the Mn–Mn pairs at 6.58 Å, none at 6.78 Å and all at 8.85 Å", "energy_meV_per_magnetic_atom": 0.4}, {"order": "spins opposed in all of the Mn–Mn pairs at 6.58 Å, none at 6.78 Å and none at 8.85 Å", "energy_meV_per_magnetic_atom": 0.9}, {"order": "spins opposed in all of the Mn–Mn pairs at 6.58 Å, none at 6.78 Å and all at 8.85 Å", "energy_meV_per_magnetic_atom": 1.0}]}, "ground_state": {"method": "r²SCAN+U+rVV10", "program": "dft", "energy_above_hull_meV_per_atom": 49}, "notes_on_the_results": {"notes": ["By their coarse meshes of k-points, the list's energies can be several meV off.", "The crystal's relaxation moved far from the starting structure.", "The magnetic order is undecided, since the lowest states are too close to rank with confidence. One of them has opposed spins and no net moment, and the values are for another.", "This is the lowest state found from 12 collinear starts. The list's distances and energies, per Mn, are from rougher runs with fewer k-points, on the structure relaxed from parallel spins. With the full k-points, and relaxed only where that promised a gain, the best other state lies 0.4 meV per Mn higher. The gap depends on the order: in r²SCAN+U+rVV10 and on the same k-points, another state, with opposed spins and no net moment, has a gap that is 0.12 eV wider. In the rougher runs, an opposed order at +2.0 meV per Mn has a gap in r²SCAN+U+rVV10 that is 0.33 eV wider than parallel spins'. The list leaves out further states, from +1.7 up.", "The electrons with a U may settle in several states, and this is the lowest that a search found in this cell."]}}